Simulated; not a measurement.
{"material": "amorphous Ge₃₅As₅Se₆₀", "nominal_atomic_percent": {"As": 5.0, "Ge": 35.0, "Se": 60.0}, "how_its_cells_were_made": "A learned potential (a NEP) cooled 6 melts of about 100 atoms (starting temperature 1200 K) at 0.7 K/ps, under 0.3 GPa, and another, PET-MAD, annealed them. VASP, in r²SCAN+rVV10 without spin, then relaxed each glass's atoms and volume at 0 K. The melts were cooled under a load, which was chosen to bring six trial glasses near their measured densities. So fast a quench leaves more disorder than a real glass has, and the composition may really crystallise or unmix.", "cell": "Number 2 of 6. One cell's values scatter about the glass's.", "atoms_in_the_cell": {"As": 6, "Ge": 35, "Se": 60}, "structure": {"method": "A learned potential's quench, last relaxed in r²SCAN+rVV10 by our DFT code.", "cubic_cell_side_angstrom": 14.381, "positions_angstrom": {"As": [[1.42, 13.95, 9.4], [8.99, 9.31, 0.45], [4.25, 6.43, 11.81], [13.41, 5.91, 0.44], [14.03, 6.57, 3.77], [3.52, 9.93, 12.09]], "Ge": [[12.59, 4.6, 3.47], [6.15, 4.01, 14.03], [4.42, 7.89, 1.61], [12.35, 12.34, 5.22], [4.86, 14.33, 9.66], [4.33, 0.03, 6.29], [4.44, 11.2, 2.63], [11.1, 6.92, 12.07], [1.76, 12.85, 4.23], [10.32, 10.5, 13.04], [1.98, 13.32, 11.82], [1.62, 9.15, 3.86], [7.58, 8.3, 6.48], [5.46, 11.47, 12.46], [4.61, 0.78, 2.77], [9.0, 11.99, 11.49], [9.71, 10.41, 5.35], [12.15, 9.57, 8.19], [4.62, 7.46, 8.02], [10.39, 14.04, 13.92], [13.91, 4.7, 6.72], [7.88, 1.42, 1.51], [11.11, 6.69, 1.17], [1.86, 5.58, 4.33], [7.88, 13.3, 8.14], [1.44, 9.24, 9.31], [3.67, 4.68, 1.29], [13.28, 0.13, 11.65], [5.94, 10.99, 0.52], [9.16, 3.12, 7.68], [9.82, 4.02, 10.76], [7.05, 1.31, 5.24], [1.32, 6.02, 9.64], [11.93, 12.08, 8.8], [7.65, 6.02, 8.02]], "Se": [[8.95, 10.13, 7.55], [7.07, 0.53, 9.84], [5.42, 7.85, 10.22], [11.12, 2.82, 8.9], [6.18, 14.24, 1.1], [13.24, 3.67, 1.38], [1.81, 11.33, 13.08], [12.13, 9.94, 5.63], [13.87, 12.8, 3.43], [12.59, 3.17, 5.39], [11.49, 1.33, 12.58], [5.35, 5.48, 7.11], [7.65, 3.67, 9.41], [5.92, 8.73, 14.06], [6.34, 5.24, 12.02], [5.31, 2.16, 6.63], [3.06, 4.72, 10.52], [2.99, 13.25, 2.13], [10.15, 12.5, 4.29], [14.12, 1.25, 9.73], [12.92, 5.41, 12.54], [2.57, 6.58, 0.52], [13.7, 4.78, 9.08], [4.07, 2.85, 14.18], [8.29, 13.77, 12.87], [11.97, 9.15, 11.95], [0.11, 10.48, 7.88], [10.42, 5.54, 3.14], [2.7, 3.69, 3.17], [3.16, 10.73, 9.85], [9.03, 0.91, 6.52], [8.88, 4.85, 6.15], [2.11, 0.43, 5.54], [8.22, 2.89, 14.07], [5.97, 5.38, 1.59], [2.16, 7.45, 7.8], [11.7, 12.1, 14.21], [0.64, 0.26, 13.27], [13.37, 6.89, 6.02], [11.11, 9.05, 1.64], [8.2, 9.1, 4.18], [9.54, 6.4, 13.78], [10.18, 6.41, 10.01], [13.23, 12.25, 10.85], [6.99, 11.01, 10.62], [2.71, 11.01, 5.29], [4.61, 12.71, 7.92], [1.83, 4.34, 6.39], [2.68, 9.82, 1.61], [7.4, 2.77, 3.42], [3.33, 7.41, 4.51], [8.18, 11.39, 1.34], [12.78, 13.65, 7.14], [5.36, 9.36, 6.89], [4.4, 13.79, 11.99], [10.1, 0.6, 1.72], [9.99, 13.36, 9.66], [5.9, 13.63, 4.59], [3.05, 1.41, 9.32], [0.68, 7.85, 11.07]]}}, "density": {"method": "The volume that VASP's r²SCAN+rVV10 gave after the learned potential's quench.", "known_error": "It was about 4% under the measured density in 32 chalcogenide glasses and films.", "g_per_cm3": 4.32}, "thermal_conductivity": {"method": "Calculated by the harmonic theory of Allen and Feldman, in r²SCAN+rVV10 without spin, by our plane-wave PAW DFT code. That relaxed the cell's atoms again at its volume, to 0.003 eV/Å, and found its force constants by perturbation theory, at 300 eV and Γ. They were interpolated to 4×4×4 wavevectors, with the long-ranged forces of the Born charges. A mode's diffusivity sums its couplings to the others by the heat flux, and we gave that sum's delta function a Gaussian's standard deviation of 0.41 meV, which is four spacings of the lower half of the modes. The modes have Bose–Einstein statistics, and the structure is frozen at every temperature. Anharmonicity, the long free paths of sound waves, any electrons' heat and a film's interfaces are left out.", "known_error": "It usually reads low, and it failed its check on changes. For about 35 chalcogenide glasses and films at room temperature, it gave a median of about 0.75 of the measured value, and 0.6 to 1.15 for eight in ten. Most bulk selenides read about 0.7, as did Ge₂Sb₂Te₅, the best-measured film, while one laboratory's films and two Te-rich glasses mostly read high. It followed the changes among bulk Ge–Ga–Se glasses, but among like tellurides it did worse than assuming none. Other temperatures are unchecked, and many such glasses soften or crystallise below 600 K.", "at_300_k_w_per_m_k": 0.158, "along_x_y_and_z_at_300_k_w_per_m_k": [0.182, 0.131, 0.161], "by_temperature_w_per_m_k": {"100 K": 0.14, "150 K": 0.15, "200 K": 0.154, "250 K": 0.157, "300 K": 0.158, "400 K": 0.159, "500 K": 0.16, "600 K": 0.16}}, "dielectric_response": {"method": "Perturbation theory in r²SCAN+rVV10 by our DFT code, on one shifted k-point, with the ions' part from the harmonic modes at Γ. One soft mode can dominate that part in a cell.", "known_error": "These weren't checked against measurements, and defect levels in a quenched cell's gap can inflate them. In 99 chalcogenide cells the electronic constant was a median 6% above that of a method in VASP, and the static one 9%.", "electronic_dielectric_constant": 7.28, "static_dielectric_constant": 10.9, "mean_born_charges_e": {"As": 1.18, "Ge": 2.17, "Se": -1.38}}, "run_times": ["r²SCAN+rVV10 relaxation, perturbation theory with a field and Allen–Feldman sums in our DFT code (101 atoms): 1,061 s on 16 vCPUs (AMD EPYC)."]}